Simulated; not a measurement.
{"formula": "Ba2PbTeO6", "space_group": "C2/m", "property": "electric field gradients and quadrupole couplings", "method": {"name": "r²SCAN", "program": "dft", "known_error": "In our tests on 74 crystals, 83 quadrupole couplings of various elements lay typically 10% from the measured ones, and within 25% four times in five, though small ones can be far off."}, "notes": ["The gradients are for atoms at rest. Vzz is the tensor's principal value of largest size. A coupling is the size of eQVzz/h, for the isotope's tabulated quadrupole moment Q (Stone, IAEA, INDC(NDS)-0833, 2021). A site's number counts its element's sites in the structure's order.", "Spin–orbit coupling is left out, which can move the gradients at and beside Pb and Te. In our tests it moved some heavy elements' by next to nothing, and Bi's in Bi₂Se₃ by over half.", "We haven't compared a gradient at Pb with measurement, so the known error doesn't cover it.", "The remaining notes are on the crystal's structure and ground state.", "The gap in r²SCAN is typically 20 to 30% too narrow, by our tests.", "With spin–orbit coupling a gap in r²SCAN is usually too narrow, so it needn't be nearer the real one than the gap without."], "caution": "Some of these results are doubtful; see the notes after them.", "structure": {"cell": {"a": 10.538, "b": 6.073, "c": 6.198, "beta": 125.02}, "sites": [["Ba", "4i", 0.2474, 0, 0.7419], ["Pb", "2a", 0, 0, 0], ["Te", "2d", 0, 0.5, 0.5], ["O", "4i", 0.2816, 0, 0.2103], ["O", "8j", 0.0398, 0.2745, 0.3235]], "relaxed_in": "r²SCAN", "starting_structure": "a calculated one, made by putting other elements into a structure from the Materials Project or the Crystallography Open Database and relaxing it with the learned potential PET-OMat"}, "values": {"sites": {"Ba": {"Vzz_1e21_V_per_m2": -5.44, "asymmetry": 0.84, "isotope": "137Ba", "quadrupole_coupling_size_MHz": 31.1, "highest_NQR_line_MHz": 17.2}, "Pb": {"Vzz_1e21_V_per_m2": -1.49, "asymmetry": 0.86}, "Te": {"Vzz_1e21_V_per_m2": -0.38, "asymmetry": 0.39}, "O1": {"Vzz_1e21_V_per_m2": 11.2, "asymmetry": 0.07, "Vzz_axis": "towards a neighbouring Te", "isotope": "17O", "quadrupole_coupling_size_MHz": 6.95, "highest_NQR_line_MHz": 2.08}, "O2": {"Vzz_1e21_V_per_m2": 11.1, "asymmetry": 0.01, "Vzz_axis": "towards a neighbouring Te", "isotope": "17O", "quadrupole_coupling_size_MHz": 6.85, "highest_NQR_line_MHz": 2.06}}}, "ground_state": {"method": "r²SCAN", "program": "dft", "energy_above_hull_meV_per_atom": 0, "magnetic_order": "none"}, "notes_on_the_results": {"notes": ["By Löwdin's projections, O1's p orbital along the axis of Vzz holds 1.48 electrons, and the two across it 1.78 each on average; O2's p orbital along the axis of Vzz holds 1.48 electrons, and the two across it 1.78 each on average. These counts move charge from anions to cations, so they compare only between sites with like neighbours, and to about 0.03 electron. In our tests such counts followed large changes of a gradient, but not always those of about 10%.", "Where the asymmetry is near 1, Vzz's sign and axis say little.", "The remaining notes are on the crystal's structure and ground state.", "An estimate puts this formula's other structure higher. It rests on a stored DFT result in the DFT code's r²SCAN+rVV10, shifted by a fit to the scale of the DFT code's r²SCAN. Only the shift depends on a structure that a learned potential relaxed."]}, "run_times": {"this_property": ["r²SCAN single point with electric field gradients (10 atoms, 6×6×6 k-mesh): 10 s on 4 vCPUs (AMD EPYC).", "r²SCAN single point (10 atoms, 6×6×6 k-mesh): 14 s on 4 vCPUs (AMD EPYC).", "Together these used 96 vCPU-seconds."]}}